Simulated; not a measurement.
{"formula": "CaIn2F8", "space_group": "C2/m", "property": "point defect", "of": {"defect": "interstitial H"}, "method": {"name": "HSE06 supercell at one k-point, with the atoms held where r²SCAN left them after a search in PBEsol, and corrected for its size", "program": "VASP 6.6.1, with our DFT code for the band gap and the permittivities, and pydefect 0.10.1 for the correction"}, "notes": ["Charges from +1 to −1 were calculated, in a supercell of 88 atoms whose images lie 11.5 Å apart. There, at one mean-value k-point, away from Γ, VASP relaxed eleven defect structures with PBEsol, and then, with r²SCAN, the best at each charge that the defect held. A relaxation stops, often at its first step in the second functional, once it is predicted to gain under 4 meV more in the first or 8 meV in the second, and that gain is counted. One that runs out of steps may have up to 50 meV left. The size correction (after Kumagai and Oba) uses a static permittivity of 5.0 to 10.6 by axis.", "Only its likeliest places were calculated, so a lower one may have been missed. Only the nearest neighbours are listed, so longer bonds may be left out.", "The remaining notes are on the crystal's structure and ground state.", "The gap of a halide in r²SCAN is typically 25 to 35% too narrow, by our tests."], "caution": "Some of these results are doubtful; see the notes after them.", "values": {"host_band_gap_eV": 6.9, "stable_charges": null, "transition_levels": [{"charges": "+1/-1", "above_valence_band_eV": null, "below_conduction_band_eV": null}]}, "structure": {"cell": {"a": 8.886, "b": 6.689, "c": 5.512, "beta": 103.21}, "sites": [["Ca", "2a", 0, 0, 0], ["In", "4i", 0.3192, 0, 0.5561], ["F", "4i", 0.1883, 0, 0.811], ["F", "4i", 0.438, 0, 0.2683], ["F", "8j", 0.1433, 0.1921, 0.3206]], "relaxed_in": "r²SCAN", "starting_structure": "a calculated one from the Alexandria database"}, "ground_state": {"method": "r²SCAN", "program": "our DFT code", "energy_above_hull_meV_per_atom": 33, "magnetic_order": "none"}, "notes_on_the_results": {"notes": ["VASP then ran HSE06 on three of the defect's structures and on the perfect cell, with the atoms held. Those are the states that were stable in r²SCAN or might become so, and the hybrid hasn't tested any other charge. The valence-band top is the perfect cell's highest level, moved by r²SCAN's step from its k-point to the true top, and the gap of 6.9 eV is HSE06's by our DFT code.", "As the Fermi level rises through the gap, the defect's charge seems to go from +1 to −1. (+1/−1) isn't settled: at a charge of 0, the study in r²SCAN, with self-interaction taken out, traps its electron, and the hybrid binds it less than that study does, and by under 0.6 eV if at all, on a structure from that study. Whatever that state's energy, the charges +1 and −1 cross 5.99 eV above the valence-band top and 0.92 eV below the conduction-band bottom, so the donor level is at least that deep. The charge of −1 may not be stable at all, since the state at a charge of 0 may lie lower.", "Counting from the valence-band top, the study from r²SCAN's energies, in the same gap, has (+1/0) at 5.40 eV; (0/−1) unsettled at 6.33 eV. That study's energy at a charge of 0 isn't plain r²SCAN's, whose self-interaction tends to spread a carrier. The trapped electron's energy is taken from its orbital, as calculated in the same structure without that carrier.", "At a charge of +1, it has 2 F at 1.14 Å. At a charge of −1, it has 1 In at 1.70 Å, and one F atom has moved 1.1 Å away from it.", "With self-interaction taken out, the study in r²SCAN traps an electron 1.50 eV from the conduction-band bottom, at a charge of 0. Methods can differ by half an eV or more on such a carrier, even on one structure.", "These further numbers aren't settled. A state at a charge of 0 isn't counted, since a carrier is bound less than in r²SCAN with its self-interaction taken out. If it is counted, then by HSE06's own states, at +1, 0 and −1, the metastable (+1/0) lies 0.39 eV below the conduction-band bottom.", "HSE06 often makes so wide a gap too narrow, by a few tenths of an eV or, in the widest, by over 2 eV, so levels may lie further from one edge or both than is given, and one just inside the true gap may be missed."], "on_the_method": {"known_error": "This sort of defect wasn't checked systematically, but donors' levels deeper than 0.1 eV were 0.3 eV from measured ones on average, and anion vacancies' 0.5 eV."}}, "run_times": {"this_property": ["Our DFT code, r²SCAN single point (11 atoms, 60 k-points): 13 s on 4 vCPUs (Intel Xeon).", "Our DFT code, HSE06 single point (11 atoms, 36 k-points): 15 s on 16 vCPUs (AMD EPYC).", "Our DFT code, r²SCAN single point with band energies (11 atoms, 147 k-points, bands at 4 k-points): 11 s on 4 vCPUs (Intel Xeon).", "Our DFT code, r²SCAN DFPT Γ-point phonons, permittivity and Born charges with their ground state (11 atoms, 60 k-points, further k-points of its own for the field's response): 20 s on 16 vCPUs (AMD EPYC).", "pydefect, finite-size charge corrections, 20 runs: 2 to 4 s each on 4 vCPUs, summing to 50 s.", "Its runs, timed or not, include those on the perfect crystal, and the semilocal search for the defect's structures."]}}